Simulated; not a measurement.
{"formula": "Nb2PdSe6", "space_group": "C2/m", "property": "orbital make-up of the electronic states", "method": {"name": "r²SCAN+rVV10, with Löwdin's projections of the states", "program": "our DFT code", "known_error": "In our tests on 61 crystals, our DFT code and VASP agreed within 0.05 eV on a centre and 1 point on a share nine times in ten, but another choice of orbitals often changes a share by 10 to 60% of itself, and typically moves a centre by 0.1 eV, or by 0.3 for an early metal's d and 0.7 for a metal's p."}, "notes": ["Our DFT code projects the states on free atoms' orbitals, made orthogonal by Löwdin's method, and our own script averages over energy, so counts and shares are approximate.", "A shell's centre is the mean energy of the middle 80% of its filled states, over all its element's atoms, and its marks are the means around their 10% and 90% points. Its count includes its share of the bonds, so a formally empty shell has one too.", "Energies are from the Fermi level, and states are counted down to −12 eV, or −17 for Nb 4d and Se 4p. A shell may have gaps between its marks, so its centre is a mean and needn't be a level. Weight in a distant band can pull a mark far out, and the centre too.", "Densities of states are of both spins, and are converged to about 5%, except beside narrow peaks and in dips. Those at the Fermi level are averaged over about 0.1 eV, so beside a steep edge they take in its tail.", "The rest of the states lies in shells that aren't named, such as most elements' outer s, or in no orbital, as between the atoms. Most metals' empty p shells aren't projected on, so their neighbours' counts and shares take in part of that weight.", "These states are calculated without spin–orbit coupling, which would split Se 4p."], "structure": {"cell": {"a": 12.599, "b": 3.386, "c": 10.472, "beta": 116.52}, "sites": [["Pd", "2a", 0, 0, 0], ["Nb", "4i", 0.3207, 0, 0.7111], ["Se", "4i", 0.0064, 0, 0.2382], ["Se", "4i", 0.2173, 0, 0.1249], ["Se", "4i", 0.3401, 0, 0.4604]], "relaxed_in": "r²SCAN+rVV10", "starting_structure": "a calculated one, made by putting other elements into a structure from the Materials Project or the Crystallography Open Database and relaxing it with the learned potential PET-OMat"}, "values": {"filled_shells": {"Pd 4d": {"electrons_per_atom": 9.0, "centre_eV": -3.27, "lower_mark_eV": -5.2, "upper_mark_eV": -1.5}, "Nb 4d": {"electrons_per_atom": 4.0, "centre_eV": null, "lower_mark_eV": null, "upper_mark_eV": -1.1}, "Se 4p": {"electrons_per_atom": 4.3, "centre_eV": -3.18, "lower_mark_eV": -5.4, "upper_mark_eV": -1.1}}, "states_at_the_fermi_level_per_eV_per_atom": 0.17, "mean_states_per_eV_per_atom_in_ranges_from_the_fermi_level": {"−1.5 to 0 eV": 0.51, "−0.3 to 0 eV": 0.15, "0 to 0.3 eV": 0.14, "0 to 1.5 eV": 0.37}, "shares_at_the_fermi_level_percent": {"Nb 4d": 62, "Se 4p": 25, "Pd 4d": 4, "the rest": 9}, "states_at_the_fermi_level_per_eV_per_atom_of_its_element": {"Pd 4d": 0.068, "Nb 4d": 0.46, "Se 4p": 0.064}}, "ground_state": {"method": "r²SCAN+rVV10", "program": "our DFT code", "energy_above_hull_meV_per_atom": 0, "magnetic_order": "none"}, "notes_on_the_results": {"notes": ["Part of Nb 4d lies far down, among the s bands, which pull its lower mark down to −9.0 eV, and can pull its centre too, which comes out at −3.24 eV, so neither is given as a value.", "Within 1.5 eV of the Fermi level the density of states, per eV and atom and averaged over about 0.1 eV, is highest (1.15) at the lower end of that range. Within 1.5 eV of the Fermi level it is lowest (0.13) at +0.20 eV."]}, "run_times": {"this_property": ["Our DFT code, r²SCAN+rVV10 single point with density of states (9 atoms, 11×11×11 k-mesh, 21×21×21 k-mesh for the density of states): 2.7 min on 16 vCPUs (AMD EPYC)."]}}